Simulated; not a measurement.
{"material": "amorphous SiO₂/largely crystalline HfO₂ with an oxide layer of 75% Sr and 25% Nd", "family": "dipole layers between amorphous silica and largely crystalline hafnia", "design": {"dopant": "Nd", "codopant": "Sr", "share": 75}, "added_cations_1e14_per_cm2": {"Nd": 1.81, "Sr": 5.44}, "method": "Learned potentials made this structure. NEP89 quenched the two films, and PET-MAD relaxed them, and then, with every mass set to 25 u, melted the middle of the stack at 5000 K, held it at 3200 K for 4.5 ps, cooled it to 1400 K in 9 ps and then to 100 K, and relaxed it. r²SCAN in our DFT code at 500 eV (PAW, Γ point, dipole correction) then relaxed it for up to 12 steps, towards 0.12 eV/Å. Atoms tagged 0 stayed where the potentials put them, and those tagged 2 moved as one body. The undoped stacks' and crystalline oxides' values were calculated beforehand in our DFT code, with the same PAW files. A threshold shift is the vacuum step of a blank, which is the same stack with a layer of HfO₂, less this stack's. The learned potential is poor for open 4f shells, so it melted La in place of Nd, and only the DFT relaxation tells the two apart. There Nd is trivalent, with its 4f electrons held in the core, so their levels are left out of the gap.", "check_against_measurements": "This method missed its check: for six elements, differences between mean shifts were 0.32 V off, where 0.25 was allowed and predicting no change gives 0.44. That supports a large change's direction, and not its size. The other quantities are unchecked. No measured shift was compared for Nd. Measured with Sr alone, in other stacks: the most negative of five caps of unknown dose (Kirsch et al., Applied Physics Letters, 2008), whose shifts were 0.25 to 0.6 V in size (Sivasubramani et al., VLSI Symposium 2007).", "limits": "There is no silicon channel, gate metal or fixed charge, and the layer was put at the interface by hand. The potentials have no explicit long-range electrostatics. PET-MAD's energies favour large dipoles more than r²SCAN's do, so it probably exaggerates differences between layers. The slab's free faces can set its gap. The melt's height is fixed by an assumed volume for each oxide, which the added thickness mostly repeats.", "note": "This is one small glass. Its step scatters from glass to glass by 0.6 to 1.2 V, depending on the layer, so only the mean of many is a prediction. A state's shares are as our DFT code divides it among the atoms, and another division would give other shares.", "caution": "Some of these results are doubtful; see the notes after them.", "zero_of_the_shifts": "The blank only adds HfO₂ to HfO₂, which should shift nothing, yet its vacuum step lies 0.26 ± 0.05 V from that of the stack with no layer, for an unknown cause. So the zero of these shifts is unsure by about that much, and those from the blank were mostly more negative than the measured ones.", "threshold_shift_of_all_cells_V": {"mean": -0.955, "standard_error": 0.083, "cells": 128, "mean_from_the_stack_with_no_layer": -0.69}, "r2SCAN": {"vacuum_step_hafnia_less_silica_eV": -1.884, "slab_gap_eV": 3.398, "highest_filled_state_shares": {"O": 0.96, "Si": 0.02, "Hf": 0.0, "Nd": 0.01, "Sr": 0.01}, "lowest_empty_state_shares": {"O": 0.4, "Si": 0.0, "Hf": 0.59, "Nd": 0.0, "Sr": 0.0}, "threshold_shift_V": -0.115, "largest_force_left_eV_per_angstrom": 0.099, "dopants": {"Nd": {"effective_coordination_number": 5.12, "oxygen_bond_angstrom": 2.372, "share_of_its_oxygens_on_Si": 0.6, "share_of_its_oxygens_on_Hf": 0.4}, "Sr": {"effective_coordination_number": 5.01, "oxygen_bond_angstrom": 2.549, "share_of_its_oxygens_on_Si": 0.58, "share_of_its_oxygens_on_Hf": 0.62}}, "Si_O_Si_bridges": 40, "oxygens_on_one_Si": 16, "O_O_bonds": 0}, "HSE06_on_that_structure": {"vacuum_step_hafnia_less_silica_eV": -2.04, "slab_gap_eV": 4.416}, "structure_from_the_learned_potentials": {"cell_angstrom": [10.5, 10.5, 29.0], "elements": "O O O O Si O O Si O O O Si O O Si O O Si O O O O O O O O O O Si O Si O Si O O Si O Si O O O O Si O Si O O Si O O Si Si Si O O Si O O O O O Si Si O Si Si O Si Si Si O O O O O O O O O O O Hf Hf O Hf Hf O O O O O O O O O O O O O Hf O Hf O Hf O O O Hf O O O O Hf O O O O O Hf O Hf O Hf Hf Hf Hf Hf Hf Hf Hf O O O Hf Hf O O Hf O O O Hf O Hf Nd O Sr O Sr Sr O O Nd O Sr O Sr O Sr O O", "tags": "10111101010011110011001101001001100010001001010101010111000000010100100111211111222121211122212122222212121112221111221211211111212212222222111211111111111111111", "positions_angstrom": [[1.611, 1.369, 10.165], [8.316, 8.392, 5.327], [4.632, 5.354, 12.099], [2.942, 9.507, 10.832], [2.97, 0.651, 10.927], [0.352, 3.194, 13.582], [6.318, 6.711, 5.148], [5.892, 4.491, 15.311], [1.421, 1.264, 5.402], [6.709, 1.767, 9.614], [6.534, 1.057, 5.827], [5.37, 5.598, 5.84], [5.836, 9.73, 10.223], [4.453, 5.25, 9.497], [9.528, 4.097, 16.439], [0.008, 1.025, 15.015], [9.181, 1.003, 5.468], [1.27, 0.757, 8.699], [9.27, 4.76, 17.921], [8.012, 2.404, 11.901], [0.269, 9.429, 5.603], [5.67, 9.144, 5.635], [2.461, 2.448, 14.947], [0.761, 5.03, 11.505], [2.613, 5.385, 7.443], [6.196, 7.026, 10.771], [7.86, 4.992, 8.004], [8.038, 2.604, 7.185], [5.479, 5.478, 10.753], [3.978, 0.631, 5.603], [2.709, 4.539, 6.059], [9.46, 6.143, 9.936], [6.835, 8.589, 10.818], [3.137, 3.019, 6.356], [5.168, 0.045, 7.9], [8.206, 8.943, 8.227], [1.259, 9.596, 8.967], [0.126, 0.5, 5.986], [1.202, 4.577, 5.466], [2.591, 0.856, 7.772], [3.086, 1.232, 12.399], [9.595, 8.329, 7.648], [6.825, 8.054, 5.909], [3.117, 7.482, 8.933], [2.78, 1.459, 6.271], [4.216, 1.246, 10.057], [8.992, 4.563, 5.665], [0.054, 6.435, 11.161], [10.44, 6.802, 5.674], [6.644, 4.325, 10.654], [10.389, 5.257, 6.147], [2.119, 8.495, 9.798], [3.793, 6.082, 8.284], [1.106, 7.585, 10.671], [8.944, 3.547, 9.723], [7.556, 2.949, 10.448], [3.939, 5.173, 5.171], [8.042, 10.459, 7.661], [7.034, 8.044, 7.538], [0.086, 0.824, 7.598], [4.993, 6.322, 7.24], [9.786, 8.22, 6.033], [7.77, 4.099, 6.655], [8.137, 8.77, 9.828], [9.235, 4.966, 8.874], [5.547, 0.6, 9.409], [6.305, 4.276, 5.996], [5.329, 0.082, 6.277], [0.848, 2.443, 14.9], [7.97, 1.132, 6.55], [10.423, 5.112, 7.782], [7.124, 8.953, 12.354], [4.616, 3.657, 20.167], [7.004, 2.642, 18.851], [5.751, 7.017, 23.798], [2.582, 7.513, 15.788], [9.648, 5.317, 15.374], [9.768, 3.243, 20.173], [6.846, 0.212, 19.834], [5.041, 1.202, 17.631], [8.513, 1.766, 22.035], [1.793, 8.763, 23.424], [4.38, 0.014, 22.325], [5.792, 8.213, 15.629], [9.627, 3.516, 22.325], [0.038, 5.15, 19.47], [5.792, 5.26, 21.842], [2.968, 1.96, 18.83], [6.677, 0.471, 15.388], [1.736, 10.352, 19.629], [8.193, 7.012, 23.85], [2.941, 0.013, 23.849], [3.264, 5.264, 22.036], [4.137, 5.735, 18.001], [0.5, 7.016, 23.796], [6.976, 5.007, 14.242], [5.751, 3.513, 23.8], [0.543, 8.762, 21.839], [2.941, 3.513, 23.852], [1.793, 5.263, 23.424], [8.192, 0.013, 23.848], [7.045, 8.762, 23.425], [1.919, 0.036, 16.71], [1.793, 1.761, 23.424], [8.217, 0.524, 17.506], [0.541, 5.264, 21.838], [8.49, 2.928, 16.016], [5.668, 8.871, 19.672], [4.728, 7.015, 20.225], [3.264, 1.765, 22.036], [8.515, 8.763, 22.035], [8.513, 5.264, 22.034], [0.554, 8.644, 19.783], [9.066, 9.153, 15.748], [9.656, 6.762, 12.475], [0.11, 8.802, 17.84], [8.192, 3.515, 23.852], [5.791, 1.755, 21.842], [3.168, 0.016, 18.21], [0.541, 1.755, 21.84], [4.283, 7.212, 16.59], [9.68, 10.384, 20.266], [7.044, 1.762, 23.426], [6.734, 2.156, 16.663], [7.255, 9.342, 16.511], [3.092, 5.685, 19.671], [5.277, 1.807, 19.635], [1.179, 1.978, 19.819], [4.378, 3.515, 22.328], [8.508, 1.281, 19.386], [2.941, 7.013, 23.85], [5.792, 8.761, 21.842], [4.382, 10.478, 20.148], [9.63, 0.014, 22.323], [7.044, 5.263, 23.426], [3.264, 8.764, 22.035], [0.501, 3.515, 23.794], [4.379, 7.015, 22.325], [5.751, 0.015, 23.798], [0.5, 0.014, 23.796], [1.782, 4.003, 19.803], [10.353, 0.088, 16.804], [6.948, 8.32, 18.267], [9.63, 7.014, 22.323], [0.422, 7.089, 16.236], [1.325, 5.722, 18.009], [2.556, 3.786, 12.317], [4.265, 8.786, 18.067], [5.892, 7.016, 13.424], [2.995, 3.717, 16.939], [4.642, 5.562, 15.327], [5.448, 2.894, 15.109], [9.087, 4.575, 13.034], [6.347, 4.272, 16.881], [6.538, 5.138, 19.203], [9.774, 6.944, 20.131], [8.336, 0.399, 13.36], [1.963, 7.226, 20.012], [4.142, 0.854, 14.505], [0.518, 3.342, 16.297], [10.427, 1.505, 18.317]]}, "structure_after_r2SCAN": {"cell_angstrom": [10.5, 10.5, 29.0], "elements": "O O O O Si O O Si O O O Si O O Si O O Si O O O O O O O O O O Si O Si O Si O O Si O Si O O O O Si O Si O O Si O O Si Si Si O O Si O O O O O Si Si O Si Si O Si Si Si O O O O O O O O O O O Hf Hf O Hf Hf O O O O O O O O O O O O O Hf O Hf O Hf O O O Hf O O O O Hf O O O O O Hf O Hf O Hf Hf Hf Hf Hf Hf Hf Hf O O O Hf Hf O O Hf O O O Hf O Hf Nd O Sr O Sr Sr O O Nd O Sr O Sr O Sr O O", "tags": "10111101010011110011001101001001100010001001010101010111000000010100100111211111222121211122212122222212121112221111221211211111212212222222111211111111111111111", "positions_angstrom": [[1.601, 1.358, 10.163], [8.316, 8.392, 5.327], [4.682, 5.317, 12.042], [2.951, 9.49, 10.787], [2.976, 0.627, 10.882], [0.362, 2.992, 13.353], [6.318, 6.711, 5.148], [5.996, 4.256, 15.088], [1.421, 1.264, 5.402], [6.723, 1.756, 9.592], [6.534, 1.057, 5.827], [5.37, 5.598, 5.84], [5.834, 9.734, 10.221], [4.44, 5.207, 9.466], [9.622, 3.916, 16.225], [0.226, 0.801, 14.762], [9.181, 1.003, 5.468], [1.27, 0.757, 8.699], [9.282, 4.411, 17.755], [8.047, 2.416, 11.852], [0.269, 9.429, 5.603], [5.67, 9.144, 5.635], [2.552, 2.415, 14.687], [0.798, 5.017, 11.46], [2.613, 5.385, 7.443], [6.196, 7.013, 10.673], [7.86, 4.992, 8.004], [8.038, 2.604, 7.185], [5.498, 5.457, 10.686], [3.978, 0.631, 5.603], [2.709, 4.539, 6.059], [9.448, 6.132, 9.952], [6.829, 8.571, 10.778], [3.137, 3.019, 6.356], [5.168, 0.045, 7.9], [8.206, 8.943, 8.227], [1.252, 9.592, 8.955], [0.126, 0.5, 5.986], [1.202, 4.577, 5.466], [2.591, 0.856, 7.772], [3.094, 1.178, 12.352], [9.595, 8.329, 7.648], [6.825, 8.054, 5.909], [3.112, 7.468, 8.933], [2.78, 1.459, 6.271], [4.214, 1.253, 10.024], [8.992, 4.563, 5.665], [0.064, 6.418, 11.165], [10.44, 6.802, 5.674], [6.674, 4.321, 10.578], [10.389, 5.257, 6.147], [2.105, 8.482, 9.78], [3.793, 6.082, 8.284], [1.091, 7.594, 10.678], [8.977, 3.53, 9.693], [7.575, 2.943, 10.401], [3.939, 5.173, 5.171], [8.042, 10.459, 7.661], [7.034, 8.044, 7.538], [0.086, 0.824, 7.598], [4.993, 6.322, 7.24], [9.786, 8.22, 6.033], [7.77, 4.099, 6.655], [8.146, 8.783, 9.82], [9.235, 4.966, 8.874], [5.552, 0.601, 9.398], [6.305, 4.276, 5.996], [5.329, 0.082, 6.277], [0.946, 2.281, 14.653], [7.97, 1.132, 6.55], [10.423, 5.112, 7.782], [7.161, 8.894, 12.308], [4.878, 3.454, 19.904], [7.246, 2.382, 18.575], [6.092, 6.773, 23.518], [2.761, 7.388, 15.459], [9.709, 5.156, 15.184], [10.128, 3.006, 19.908], [7.12, -0.028, 19.551], [5.314, 0.867, 17.395], [8.855, 1.521, 21.755], [2.135, 8.518, 23.144], [4.721, -0.23, 22.045], [5.982, 7.992, 15.462], [9.969, 3.271, 22.045], [0.308, 5.007, 19.05], [6.133, 5.016, 21.562], [3.278, 1.722, 18.605], [6.909, 0.256, 15.145], [2.006, 10.096, 19.35], [8.534, 6.767, 23.57], [3.282, -0.231, 23.568], [3.606, 5.02, 21.756], [4.225, 5.534, 17.734], [0.842, 6.771, 23.516], [7.091, 4.789, 14.043], [6.092, 3.269, 23.52], [0.885, 8.517, 21.559], [3.283, 3.269, 23.572], [2.134, 5.019, 23.144], [8.534, -0.232, 23.568], [7.387, 8.518, 23.145], [2.234, -0.084, 16.404], [2.135, 1.517, 23.144], [8.519, 0.279, 17.232], [0.883, 5.02, 21.558], [8.613, 2.745, 15.695], [5.941, 8.638, 19.389], [5.037, 6.766, 19.96], [3.606, 1.52, 21.756], [8.857, 8.518, 21.755], [8.854, 5.02, 21.754], [0.826, 8.368, 19.459], [9.313, 8.892, 15.486], [9.691, 6.702, 12.505], [0.464, 8.577, 17.507], [8.534, 3.271, 23.572], [6.133, 1.511, 21.562], [3.432, -0.217, 17.941], [0.882, 1.51, 21.56], [4.404, 7.009, 16.324], [9.968, 10.138, 19.974], [7.386, 1.517, 23.146], [6.911, 1.93, 16.395], [7.5, 9.129, 16.237], [3.496, 5.365, 19.514], [5.527, 1.566, 19.354], [1.451, 1.758, 19.526], [4.72, 3.27, 22.048], [8.777, 1.033, 19.107], [3.283, 6.769, 23.57], [6.134, 8.517, 21.562], [4.668, 10.239, 19.898], [9.971, -0.23, 22.043], [7.386, 5.019, 23.146], [3.606, 8.519, 21.755], [0.842, 3.271, 23.514], [4.721, 6.771, 22.045], [6.093, -0.23, 23.518], [0.842, -0.231, 23.516], [2.052, 3.843, 19.253], [10.633, -0.133, 16.546], [7.228, 8.115, 18.007], [9.971, 6.77, 22.043], [0.526, 7.01, 15.704], [1.12, 5.573, 17.37], [2.631, 3.725, 12.201], [4.486, 8.533, 17.839], [6.12, 6.864, 13.31], [2.979, 3.644, 16.702], [4.76, 5.333, 15.115], [5.586, 2.656, 14.882], [9.176, 4.432, 12.915], [6.464, 4.033, 16.654], [6.941, 4.89, 18.872], [10.012, 6.747, 19.851], [8.503, 0.355, 13.16], [2.135, 6.786, 19.581], [4.155, 0.686, 14.39], [0.582, 3.13, 16.061], [10.72, 1.264, 18.041]]}, "notes_on_the_results": {"known_limit": "Where our DFT code holds a lanthanide's 4f shell in the core, it uses pslibrary's PAW files with an added f projector. That projector was set by agreement with VASP, so a repeat in VASP isn't wholly independent. "}, "run_times": ["melt and quench of 2 cells with the learned potential PET-MAD, 64 runs (161 atoms): 1,930 to 5,712 s each on 4 vCPUs (AMD EPYC, Intel Xeon).", "r²SCAN relaxation in our DFT code, 128 runs (161 atoms): 146 to 1,354 s each on 16 vCPUs (AMD EPYC, Intel Xeon).", "HSE06 single point in our DFT code, 4 runs (161 atoms): 535 to 1,103 s each on 16 vCPUs (AMD EPYC, Intel Xeon)."]}